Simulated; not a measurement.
{"formula": "YNiPb", "space_group": "Pnma", "property": "electric field gradients and quadrupole couplings", "method": {"name": "r²SCAN", "program": "our DFT code", "known_error": "In our tests on 74 crystals, 83 quadrupole couplings of various elements lay typically 10% from the measured ones, and within 25% four times in five, though small ones can be far off."}, "notes": ["The gradients are for atoms at rest. Vzz is the tensor's principal value of largest size. A coupling is the size of eQVzz/h, for the isotope's tabulated quadrupole moment Q (Stone, IAEA, INDC(NDS)-0833, 2021).", "Spin–orbit coupling is left out, which can move the gradients at and beside Pb. In our tests it moved some heavy elements' by next to nothing, and Bi's in Bi₂Se₃ by over half.", "The gradient at Ni is less sure than the known error says. In our repeats of gradients over 0.3 × 10²¹ V/m² that passed our other checks, our DFT code's and VASP's sizes differed by over a quarter at 17 of 48 sites of Ni and 12 of 44 of Ir, against 4% of all others.", "We haven't compared a gradient at Pb with measurement, so the known error doesn't cover it."], "caution": "Some of these results are doubtful; see the notes after them.", "values": {"sites": {"Y": {"Vzz_1e21_V_per_m2": -1.35, "asymmetry": 0.59}, "Ni": {"Vzz_1e21_V_per_m2": 2.24, "asymmetry": 0.72, "Vzz_axis": "towards a neighbouring Pb", "isotope": "61Ni", "quadrupole_coupling_size_MHz": 8.76, "highest_NQR_line_MHz": 4.74}, "Pb": {"Vzz_1e21_V_per_m2": 24.3, "asymmetry": 0.14}}}, "structure": {"cell": {"a": 7.201, "b": 4.528, "c": 7.762}, "sites": [["Y", "4c", 0.0123, 0.25, 0.2052], ["Ni", "4c", 0.2966, 0.25, 0.9172], ["Pb", "4c", 0.1934, 0.25, 0.588]], "relaxed_in": "r²SCAN", "starting_structure": "a calculated one from the Open Quantum Materials Database"}, "ground_state": {"method": "r²SCAN", "program": "our DFT code", "energy_above_hull_meV_per_atom": 0, "magnetic_order": "none"}, "notes_on_the_results": {"notes": ["By Löwdin's projections, Ni's d orbitals hold 8.93 electrons, and dxy + dx²−y² − (dxz + dyz)/2 − dz² is −0.01, with z along the axis of Vzz. These counts move charge from anions to cations, so they compare only between sites with like neighbours, and to about 0.03 electron. A positive imbalance makes Vzz more positive, but uneven p orbitals, which aren't counted, often outweigh it.", "At Y and Pb, a coarser mesh of k-points may change the gradient by up to a quarter, or by 0.04 × 10²¹ V/m² where it is small.", "The remaining notes are on the crystal's structure and ground state.", "Learned potentials relaxed some other structures of this formula and put them higher, and DFT didn't calculate them, so one may still be lower."]}, "run_times": {"this_property": ["Our DFT code, r²SCAN single point with electric field gradients, 2 runs (12 atoms): 12 s (360 k-points) and 18 s (720 k-points) on 16 vCPUs (AMD EPYC).", "Our DFT code, r²SCAN single point (12 atoms, 360 k-points): 23 s on 16 vCPUs (AMD EPYC).", "Together these used 14 vCPU-minutes."]}}